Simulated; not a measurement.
{"formula": "KHF2", "space_group": "I4/mcm", "property": "the optical frequencies, with the atoms that move in each", "method": {"name": "lattice dynamics at Γ, starting from the crystal as relaxed in r²SCAN0", "program": "our DFT code", "run_in": "r²SCAN0", "as_run": ["Our DFT code calculated the vibrations at Γ by perturbation theory in r²SCAN0, for the relaxed crystal."], "in_general": "The harmonic frequencies at the zone centre of the primitive cell are calculated in the ground state's own method and magnetic order, for a metal or an insulator. They leave out the longitudinal shift, anharmonicity and the rest of the zone, so they can't show that a crystal is stable. Against 15 or more crystals' measurements, r²SCAN's and HSE06's highest frequency was typically 2 or 3% off, more if soft. Our DFT code gives the force constants, or VASP the forces on displaced atoms, from which our own scripts take them. The scripts impose the crystal's symmetry and the acoustic sum rule, and find the modes."}, "notes": ["Our DFT code calculated the vibrations at Γ by perturbation theory in r²SCAN0, for the relaxed crystal."], "structure": {"cell": {"a": 5.592, "c": 6.704}, "sites": [["K", "4a", 0, 0, 0.25], ["H", "4d", 0, 0.5, 0], ["F", "8h", 0.1425, 0.6425, 0]], "relaxed_in": "r²SCAN0", "starting_structure": "a measured one from the Crystallography Open Database"}, "values": {"lowest_optical_vibration_at_Γ_in_cm⁻¹": 102, "highest_vibration_at_Γ_without_the_longitudinal_shift_in_cm⁻¹": 1352}, "notes_on_the_results": {"notes": ["Optical vibrations at Γ in cm⁻¹, each with the element that has the largest share of its kinetic energy: 102 (×2, 53% K), 120 (97% F), 138 (×2, 67% F), 152 (66% K), 155 (×2, 53% F), 155 (100% F), 165 (50% K), 189 (×2, 79% F), 210 (66% F), 664 (100% F), 674 (100% F), 1234 (×2, 98% H), 1284 (98% H), 1337 (97% H), 1352 (×2, 98% H). In a polar crystal these are the transverse frequencies.", "Each element's frequency in cm⁻¹, if one of its atoms moved in every primitive cell, all in step, with the other atoms held, as a root mean square over sites and directions: K 132, H 1285 and F 334. The root mean square of all the frequencies at Γ, with the three acoustic ones as zero, is 688 cm⁻¹."]}, "run_times": {"this_calculation": ["Our DFT code, r²SCAN0 DFPT Γ-point phonons with their ground state (8 atoms, 5×5×5 k-mesh): 4.0 min on 16 vCPUs (AMD EPYC)."]}}